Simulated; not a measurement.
{"formula": "BaIn6Bi4", "space_group": "P-6m2", "property": "orbital make-up of the electronic states", "method": {"name": "r²SCAN+rVV10, with Löwdin's projections of the states", "program": "our DFT code", "known_error": "In our tests on 61 crystals, our DFT code and VASP agreed within 0.05 eV on a centre and 1 point on a share nine times in ten, but another choice of orbitals often changes a share by 10 to 60% of itself, and typically moves a centre by 0.1 eV, or by 0.3 for an early metal's d and 0.7 for a metal's p."}, "notes": ["Our DFT code projects the states on free atoms' orbitals, made orthogonal by Löwdin's method, and our own script averages over energy, so counts and shares are approximate.", "A shell's centre is the mean energy of the middle 80% of its filled states, over all its element's atoms, and its marks are the means around their 10% and 90% points. Its count includes its share of the bonds, so a formally empty shell has one too.", "Energies are from the Fermi level, and states are counted down to −17 eV. A shell may have gaps between its marks, so its centre is a mean and needn't be a level. Weight in a distant band can pull a mark far out, and the centre too.", "Densities of states are of both spins, and are converged to about 5%, except beside narrow peaks and in dips. Those at the Fermi level are averaged over about 0.1 eV, so beside a steep edge they take in its tail.", "The rest of the states lies in shells that aren't named, such as most elements' outer s, or in no orbital, as between the atoms. Most metals' empty p shells aren't projected on, so their neighbours' counts and shares take in part of that weight.", "The empty d shell of Ba is projected on for the shares, and not for the counts.", "The d shell of Ba is wide enough to take in part of the neighbours' states, so its weight at the Fermi level can be too high.", "These states are calculated without spin–orbit coupling, which would split Ba 5p, Bi 6p and In 5p."], "values": {"filled_shells": {"Ba 5p": {"electrons_per_atom": 6.0, "centre_eV": -14.43, "lower_mark_eV": -14.5, "upper_mark_eV": -14.3}, "In 5s": {"electrons_per_atom": 1.5, "centre_eV": -4.51, "lower_mark_eV": -7.4, "upper_mark_eV": -0.9}, "In 5p": {"electrons_per_atom": 1.6, "centre_eV": null, "lower_mark_eV": null, "upper_mark_eV": -0.6}, "Bi 6s": {"electrons_per_atom": 1.7, "centre_eV": -10.67, "lower_mark_eV": -11.7, "upper_mark_eV": -4.9}, "Bi 6p": {"electrons_per_atom": 3.4, "centre_eV": -2.64, "lower_mark_eV": -6.0, "upper_mark_eV": -0.6}}, "states_at_the_fermi_level_per_eV_per_atom": 0.33, "mean_states_per_eV_per_atom_in_ranges_from_the_fermi_level": {"−1.5 to 0 eV": 0.56, "−0.3 to 0 eV": 0.53, "0 to 0.3 eV": 0.29, "0 to 1.5 eV": 0.44}, "shares_at_the_fermi_level_percent": {"Bi 6p": 35, "In 5p": 28, "In 5s": 22, "Ba 5d": 7, "Bi 6s": 4, "the rest": 4}, "states_at_the_fermi_level_per_eV_per_atom_of_its_element": {"Ba 5d": 0.24, "In 5s": 0.13, "In 5p": 0.17, "Bi 6s": 0.035, "Bi 6p": 0.31}}, "structure": {"cell": {"a": 9.245, "c": 4.793}, "sites": [["Ba", "1a", 0, 0, 0], ["In", "3j", 0.5437, 0.4563, 0], ["In", "3k", 0.2006, 0.7994, 0.5], ["Bi", "1c", "1/3", "2/3", 0], ["Bi", "3k", 0.817, 0.183, 0.5]], "relaxed_in": "r²SCAN+rVV10", "starting_structure": "a calculated one from the Alexandria database"}, "ground_state": {"method": "r²SCAN+rVV10", "program": "our DFT code", "energy_above_hull_meV_per_atom": 107, "magnetic_order": "none"}, "notes_on_the_results": {"notes": ["Part of In 5p lies far down, among the s bands, which pull its lower mark down to −10.8 eV, and can pull its centre too, which comes out at −3.53 eV, so neither is given as a value.", "Within 1.5 eV of the Fermi level the density of states, per eV and atom and averaged over about 0.1 eV, is highest (0.67) at −0.65 eV. Within 1.5 eV of the Fermi level it is lowest (0.21) at +0.75 eV."]}, "run_times": {"this_property": ["Our DFT code, r²SCAN+rVV10 single point with density of states, 2 runs (11 atoms, 200 k-points, 896-point k-mesh for the density of states): 40 to 54 s each on 16 vCPUs.", "Of these, the runs added for the analysis of the shells (methods run: r²SCAN+rVV10) used 11 vCPU-minutes.", "Of these, the runs added for the analysis of the Fermi level (methods run: r²SCAN+rVV10) used 14 vCPU-minutes.", "A calculation may also rest on runs that weren't added for it."]}}